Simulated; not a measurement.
{"formula": "C6H2Cl2INO2", "space_group": "Pnma", "property": "electric field gradients and quadrupole couplings", "method": {"name": "r²SCAN+rVV10", "program": "dft", "known_error": "In our tests on 74 crystals, 83 quadrupole couplings of various elements lay typically 10% from the measured ones, and within 25% four times in five, though small ones can be far off."}, "notes": ["The gradients are for atoms at rest. Vzz is the tensor's principal value of largest size. A coupling is the size of eQVzz/h, for the isotope's tabulated quadrupole moment Q (Stone, IAEA, INDC(NDS)-0833, 2021). A site's number counts its element's sites in the structure's order.", "Spin–orbit coupling is left out, which can move the gradients at and beside I. In our tests it moved some heavy elements' by next to nothing, and Bi's in Bi₂Se₃ by over half.", "Our tests had no ²H, and no ¹⁴N in a molecule. Where water or a CH₃, NH₃ or NH₄ group turns, a measured coupling is an average, and can be far smaller.", "The remaining notes are on the crystal's structure and ground state.", "In a crystal of molecules, the gap in r²SCAN+rVV10 was typically 35 to 45% narrower than by G₀W₀ in our tests."], "caution": "Some of these results are doubtful; see the notes after them.", "values": {"sites": {"C1": {"Vzz_1e21_V_per_m2": -2.86, "asymmetry": 0.67}, "C2": {"Vzz_1e21_V_per_m2": 2.0, "asymmetry": 0.48}, "C3": {"Vzz_1e21_V_per_m2": 2.55, "asymmetry": 0.94}, "C4": {"Vzz_1e21_V_per_m2": -3.29, "asymmetry": 0.57}, "C5": {"Vzz_1e21_V_per_m2": -1.64, "asymmetry": 0.66}, "C6": {"Vzz_1e21_V_per_m2": 2.21, "asymmetry": 0.37}, "H1": {"Vzz_1e21_V_per_m2": 2.85, "asymmetry": 0.08, "isotope": "2H", "quadrupole_coupling_size_MHz": 0.197, "highest_NQR_line_MHz": 0.152}, "H2": {"Vzz_1e21_V_per_m2": 2.85, "asymmetry": 0.09, "isotope": "2H", "quadrupole_coupling_size_MHz": 0.197, "highest_NQR_line_MHz": 0.152}, "O": {"Vzz_1e21_V_per_m2": -22.3, "asymmetry": 0.56, "isotope": "17O", "quadrupole_coupling_size_MHz": 13.8, "highest_NQR_line_MHz": 3.92}, "N": {"Vzz_1e21_V_per_m2": -2.27, "asymmetry": 0.21, "isotope": "14N", "quadrupole_coupling_size_MHz": 1.12, "highest_NQR_line_MHz": 0.901}, "I": {"Vzz_1e21_V_per_m2": 125, "asymmetry": 0.11, "isotope": "127I", "quadrupole_coupling_size_MHz": 2082, "highest_NQR_line_MHz": 623}, "Cl1": {"Vzz_1e21_V_per_m2": 36.6, "asymmetry": 0.14, "Vzz_axis": "towards a neighbouring C", "isotope": "35Cl", "quadrupole_coupling_size_MHz": 72.3, "highest_NQR_line_MHz": 36.3}, "Cl2": {"Vzz_1e21_V_per_m2": 36.0, "asymmetry": 0.09, "Vzz_axis": "along c (towards a neighbouring C)", "isotope": "35Cl", "quadrupole_coupling_size_MHz": 71.1, "highest_NQR_line_MHz": 35.6}}}, "structure": {"cell": {"a": 8.718, "b": 6.819, "c": 14.222}, "sites": [["C", "4c", 0.0074, 0.25, 0.0014], ["C", "4c", 0.2181, 0.25, 0.5836], ["C", "4c", 0.2361, 0.25, 0.487], ["C", "4c", 0.351, 0.25, 0.6372], ["C", "4c", 0.3771, 0.25, 0.4411], ["C", "4c", 0.4949, 0.25, 0.5958], ["H", "4c", 0.0968, 0.25, 0.861], ["H", "4c", 0.1056, 0.25, 0.6154], ["O", "8d", 0.0405, 0.0911, 0.4085], ["N", "4c", 0.0945, 0.25, 0.43], ["I", "4c", 0.3944, 0.25, 0.2951], ["Cl", "4c", 0.1894, 0.25, 0.0484], ["Cl", "4c", 0.3414, 0.25, 0.7581]], "relaxed_in": "r²SCAN+rVV10", "starting_structure": "a measured one from the Crystallography Open Database"}, "ground_state": {"method": "r²SCAN+rVV10", "program": "dft", "energy_above_hull_meV_per_atom": 486, "magnetic_order": "none"}, "notes_on_the_results": {"notes": ["By Löwdin's projections, Cl1's p orbital along the axis of Vzz holds 1.25 electrons, and the two across it 1.93 each on average; Cl2's p orbital along the axis of Vzz holds 1.26 electrons, and the two across it 1.93 each on average. These counts move charge from anions to cations, so they compare only between sites with like neighbours, and to about 0.03 electron. In our tests such counts followed large changes of a gradient, but not always those of about 10%.", "Where the asymmetry is near 1, Vzz's sign and axis say little."]}, "run_times": {"this_property": ["r²SCAN+rVV10 single point with electric field gradients (56 atoms, 48 k-points): 28 s on 16 vCPUs (Intel Xeon).", "r²SCAN+rVV10 single point (56 atoms, 48 k-points): 53 s on 16 vCPUs (Intel Xeon).", "Together these used 22 vCPU-minutes."]}}